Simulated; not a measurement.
{"formula": "TiPt6Al", "space_group": "P4/mmm", "property": "Bader charges", "method": {"name": "r²SCAN, with Bader's analysis of the density", "program": "our DFT code", "known_error": "In our tests on over 100 crystals, our DFT code's and VASP's mean charges of an element differed by 0.01 e in the median, and by about 0.3 e at most, in perchlorates, where our DFT code's match a calculation with all the electrons."}, "notes": ["Sites are numbered by element in the order of the structure's list, and are given only where an element's atoms differ by 0.05 e or more.", "A Bader charge is not an oxidation state: in a salt it's usually smaller, and in an alloy it also counts how the atoms share the space.", "Our own script averages the atoms' charges, and gives any maximum of the density on a bond between two like atoms of a non-metal or metalloid to those atoms.", "Electrons between the atoms, as in an electride, count as an atom's unless the density has a maximum there.", "The values leave out spin–orbit coupling."], "structure": {"cell": {"a": 3.907, "c": 7.798}, "sites": [["Ti", "1a", 0, 0, 0], ["Pt", "1c", 0.5, 0.5, 0], ["Pt", "1d", 0.5, 0.5, 0.5], ["Pt", "4i", 0, 0.5, 0.2481], ["Al", "1b", 0, 0, 0.5]], "relaxed_in": "r²SCAN", "starting_structure": "a calculated one from the Alexandria database"}, "values": {"mean_charges_e": {"Ti": 1.7, "Pt": -0.64, "Al": 2.12}, "charges_of_unlike_sites_e": {"Pt1": -0.53, "Pt2": -0.77, "Pt3": -0.63}, "mean_basin_volumes_Å3": {"Ti": 8.7, "Pt": 17.5, "Al": 5.4}}, "ground_state": {"method": "r²SCAN", "program": "our DFT code", "energy_above_hull_meV_per_atom": 0, "magnetic_order": "none"}, "run_times": {"this_property": ["Our DFT code, r²SCAN single point with Bader charges (8 atoms, 810 k-points): 21 s on 4 vCPUs (AMD EPYC)."]}}